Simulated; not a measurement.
{"series": "Ions by the loss of X from Hf(OMe)X2, in the gas", "what_changes": "the ligand X", "about": "These values are gathered from the members' own records, and the series may have further members that aren't given here. A pair of members is compared in the methods that have both. The methods disagree on it if two put it in opposite orders, each by more than any stated margin, and it's otherwise too close to tell if one is within that margin. Signs are counted likewise. A percentage is null where the mean size is within the margin. Agreement between methods doesn't show that they're right.", "quantities": [{"quantity": "the threshold at 0 K of dissociative attachment, with the electron on what is lost, in eV", "methods_and_checks": ["A threshold is the least energy that an electron has to bring for the parts at rest, with no barrier or resonance calculated, and a negative one means that the step gives out energy. Single points in PySCF, in a triple-zeta basis with diffuse functions (quadruple zeta for CCSD(T)), on ωB97X-D3(BJ) structures, with a shared spin–orbit shift and, unless the value is vertical, zero-point energy. A member may never have been made. Each ion has the lowest form that any start reached. Other isomers weren't searched for, and may lie lower. Thresholds of attachment aren't checked against measurements."], "members": [{"member": "e⁻ + HfCp2(OMe) → HfCp(OMe) + Cp⁻ (X = Cp)", "note": "In ωB97M-V, HfCp(OMe) is a mixture of spins (⟨S²⟩ is 0.26, against 0.00 for a pure singlet), and no energy is corrected for that.", "ωB97M-V": 2.54, "PBE0-D3(BJ)": 2.63, "r²SCAN-D4": 2.68, "B2GP-PLYP-D3(BJ)": 2.7}, {"member": "e⁻ + Hf(MeCp)2(OMe) → Hf(MeCp)(OMe) + MeCp⁻ (X = MeCp, methylcyclopentadienyl)", "note": "In ωB97M-V, Hf(MeCp)(OMe) is a mixture of spins (⟨S²⟩ is 0.25, against 0.00 for a pure singlet), and no energy is corrected for that.", "ωB97M-V": 2.73, "PBE0-D3(BJ)": 2.81, "r²SCAN-D4": 2.83, "B2GP-PLYP-D3(BJ)": 2.91}, {"member": "e⁻ + HfCl2(OMe) → HfCl(OMe) + Cl⁻ (X = Cl)", "ωB97M-V": 1.44, "PBE0-D3(BJ)": 1.76, "r²SCAN-D4": 1.87, "B2GP-PLYP-D3(BJ)": 1.59, "CCSD(T)": 1.46}, {"member": "e⁻ + Hf(NMe2)2(OMe) → Hf(NMe2)(OMe) + NMe2⁻ (X = NMe2, dimethylamido)", "ωB97M-V": 3.16, "PBE0-D3(BJ)": 3.36, "r²SCAN-D4": 3.58, "B2GP-PLYP-D3(BJ)": 3.29}], "agreement": {"margin": 0.05, "all methods": {"on_each_member's_sign": {"agree": 4, "disagree": 0}, "on_each_pair's_order": {"agree": 6, "disagree": 0}}, "PBE0-D3(BJ) against ωB97M-V": {"on_each_member's_sign": {"agree": 4, "disagree": 0}, "on_each_pair's_order": {"agree": 6, "disagree": 0}, "mean_difference": 0.172, "mean_absolute_difference_as_percent_of_the_mean_size": 7.0, "mean_absolute_difference_in_changes_between_members_as_percent_of_their_mean_size": 15.5}, "r²SCAN-D4 against ωB97M-V": {"on_each_member's_sign": {"agree": 4, "disagree": 0}, "on_each_pair's_order": {"agree": 6, "disagree": 0}, "mean_difference": 0.273, "mean_absolute_difference_as_percent_of_the_mean_size": 11.0, "mean_absolute_difference_in_changes_between_members_as_percent_of_their_mean_size": 23.7}, "B2GP-PLYP-D3(BJ) against ωB97M-V": {"on_each_member's_sign": {"agree": 4, "disagree": 0}, "on_each_pair's_order": {"agree": 6, "disagree": 0}, "mean_difference": 0.155, "mean_absolute_difference_as_percent_of_the_mean_size": 6.3, "mean_absolute_difference_in_changes_between_members_as_percent_of_their_mean_size": 3.0}}}, {"quantity": "the threshold at 0 K of dissociative ionisation, in eV", "methods_and_checks": ["A threshold is the least energy that an electron has to bring for the parts at rest, with no barrier or resonance calculated, and a negative one means that the step gives out energy. Single points in PySCF, in a triple-zeta basis with diffuse functions (quadruple zeta for CCSD(T)), on ωB97X-D3(BJ) structures, with a shared spin–orbit shift and, unless the value is vertical, zero-point energy. A member may never have been made. Each ion has the lowest form that any start reached. Other isomers weren't searched for, and may lie lower. The check that follows covers only the members that are marked as within it. On 16 measured thresholds of dissociative ionisation (of halomethanes, three hydrides and three carbonyls), ωB97M-V is off by a mean of 0.25 eV (2.1%), which passes the limit of 3% that was set beforehand, as do its trends."], "members": [{"member": "e⁻ + HfCp2(OMe) → HfCp(OMe)⁺ + Cp + 2 e⁻ (X = Cp)", "ωB97M-V": 10.29, "PBE0-D3(BJ)": 10.15, "r²SCAN-D4": 10.14, "B2GP-PLYP-D3(BJ)": 10.35}, {"member": "e⁻ + HfCl2(OMe) → HfCl(OMe)⁺ + Cl + 2 e⁻ (X = Cl)", "ωB97M-V": 12.0, "PBE0-D3(BJ)": 11.91, "r²SCAN-D4": 12.03, "B2GP-PLYP-D3(BJ)": 11.92, "CCSD(T)": 11.99}, {"member": "e⁻ + Hf(NMe2)2(OMe) → Hf(NMe2)(OMe)⁺ + NMe2 + 2 e⁻ (X = NMe2, dimethylamido)", "ωB97M-V": 9.65, "PBE0-D3(BJ)": 9.49, "r²SCAN-D4": 9.47, "B2GP-PLYP-D3(BJ)": 9.6}], "agreement": {"margin": 0.05, "all methods": {"on_each_member's_sign": {"agree": 3, "disagree": 0}, "on_each_pair's_order": {"agree": 3, "disagree": 0}}, "PBE0-D3(BJ) against ωB97M-V": {"on_each_member's_sign": {"agree": 3, "disagree": 0}, "on_each_pair's_order": {"agree": 3, "disagree": 0}, "mean_difference": -0.13, "mean_absolute_difference_as_percent_of_the_mean_size": 1.2, "mean_absolute_difference_in_changes_between_members_as_percent_of_their_mean_size": 3.0}, "r²SCAN-D4 against ωB97M-V": {"on_each_member's_sign": {"agree": 3, "disagree": 0}, "on_each_pair's_order": {"agree": 3, "disagree": 0}, "mean_difference": -0.1, "mean_absolute_difference_as_percent_of_the_mean_size": 1.1, "mean_absolute_difference_in_changes_between_members_as_percent_of_their_mean_size": 8.9}, "B2GP-PLYP-D3(BJ) against ωB97M-V": {"on_each_member's_sign": {"agree": 3, "disagree": 0}, "on_each_pair's_order": {"agree": 3, "disagree": 0}, "mean_difference": -0.0233, "mean_absolute_difference_as_percent_of_the_mean_size": 0.6, "mean_absolute_difference_in_changes_between_members_as_percent_of_their_mean_size": 6.0}}}, {"quantity": "the threshold at 0 K of dissociative attachment, with the electron on what remains, in eV", "methods_and_checks": ["A threshold is the least energy that an electron has to bring for the parts at rest, with no barrier or resonance calculated, and a negative one means that the step gives out energy. Single points in PySCF, in a triple-zeta basis with diffuse functions (quadruple zeta for CCSD(T)), on ωB97X-D3(BJ) structures, with a shared spin–orbit shift and, unless the value is vertical, zero-point energy. A member may never have been made. Each ion has the lowest form that any start reached. Other isomers weren't searched for, and may lie lower. Thresholds of attachment aren't checked against measurements."], "members": [{"member": "e⁻ + HfCp2(OMe) → HfCp(OMe)⁻ + Cp (X = Cp)", "note": "In the reference determinant of B2GP-PLYP-D3(BJ), HfCp(OMe)⁻ is a mixture of spins (⟨S²⟩ is 0.94, against 0.75 for a pure doublet), which makes B2GP-PLYP-D3(BJ) less sure.", "ωB97M-V": 4.12, "PBE0-D3(BJ)": 4.07, "r²SCAN-D4": 4.03, "B2GP-PLYP-D3(BJ)": 4.26}, {"member": "e⁻ + HfCl2(OMe) → HfCl(OMe)⁻ + Cl (X = Cl)", "ωB97M-V": 4.36, "PBE0-D3(BJ)": 4.46, "r²SCAN-D4": 4.66, "B2GP-PLYP-D3(BJ)": 4.42, "CCSD(T)": 4.3}, {"member": "e⁻ + Hf(NMe2)2(OMe) → Hf(NMe2)(OMe)⁻ + NMe2 (X = NMe2, dimethylamido)", "ωB97M-V": 3.6, "PBE0-D3(BJ)": 3.57, "r²SCAN-D4": 3.6, "B2GP-PLYP-D3(BJ)": 3.73}], "agreement": {"margin": 0.05, "all methods": {"on_each_member's_sign": {"agree": 3, "disagree": 0}, "on_each_pair's_order": {"agree": 3, "disagree": 0}}, "PBE0-D3(BJ) against ωB97M-V": {"on_each_member's_sign": {"agree": 3, "disagree": 0}, "on_each_pair's_order": {"agree": 3, "disagree": 0}, "mean_difference": 0.00667, "mean_absolute_difference_as_percent_of_the_mean_size": 1.5, "mean_absolute_difference_in_changes_between_members_as_percent_of_their_mean_size": 19.7}, "r²SCAN-D4 against ωB97M-V": {"on_each_member's_sign": {"agree": 3, "disagree": 0}, "on_each_pair's_order": {"agree": 3, "disagree": 0}, "mean_difference": 0.07, "mean_absolute_difference_as_percent_of_the_mean_size": 3.2, "mean_absolute_difference_in_changes_between_members_as_percent_of_their_mean_size": 51.3}, "B2GP-PLYP-D3(BJ) against ωB97M-V": {"on_each_member's_sign": {"agree": 3, "disagree": 0}, "on_each_pair's_order": {"agree": 3, "disagree": 0}, "mean_difference": 0.11, "mean_absolute_difference_as_percent_of_the_mean_size": 2.7, "mean_absolute_difference_in_changes_between_members_as_percent_of_their_mean_size": 10.5}}}]}